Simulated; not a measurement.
{"property": "capture of carriers at a defect's level", "host": "α-Al₂O₃", "formula": "Al2O3", "space_group": "R-3c", "defect": "Hf on a site of Al next to Hf on a site of Al", "symbol": "Hf_Al–Hf_Al", "level": "(-1/-2)", "series": ["Capture at the levels of Hf_Al–Hf_Al in α-Al₂O₃", "Capture at the (-1/-2) level of Hf_Al in α-Al₂O₃, alone and with a neighbouring defect"], "method": "Every value is calculated by DFT, and not measured, in our plane-wave PAW DFT code. Each is under its method's name: the screened hybrid HSE06; DD-r²SCAN, which is r²SCAN with a share of 1/ε∞ = 0.322 of unscreened exact exchange; the middle-range hybrid HISS; or plain r²SCAN, whose gap is too narrow. The cell has 190 sites, on r²SCAN's lattice, with one mean-value k-point and smooth cutoffs centred on 510 eV (HSE06 and HISS) and 540 eV (DD-r²SCAN and r²SCAN). Each charge's start came from a search of many sites, shapes and spins in r²SCAN and HSE06, on an earlier build. HSE06 relaxed those starts. To find two states that a downhill path joins, one charge's structure is then given the other charge and relaxed. Each method relaxed both states at those spins, and followed each along the line through the minima, with closed shells kept unpolarised. Lower electronic states were searched for at both minima's structures, and not at the other points. The points take a looser SCF tolerance than the default, which moved a test's energy by under 0.2 meV. Where the carrier leaves its orbital on the defect, the difference of the two curves is extended as a straight line. Levels have Kumagai and Oba's correction (Phys. Rev. B 89, 195205), and count from that method's own band edges. The ions beyond the cell are added, as a second vibration that a point charge displaces, to the relaxation energies, Huang–Rhys factors, light, barriers and cross-sections. Cross-sections follow Alkauskas, Yan and Van de Walle (Phys. Rev. B 90, 075202), on each method's anharmonic curves. All take HSE06's electron–phonon coupling with the bands within 26 meV of the edge, uncorrected for the cell's charge, and a point charge's Sommerfeld factor at HSE06's harmonic mean mass. That analysis is by our own code. There is no spin–orbit coupling, dispersion term, vibrational entropy or narrowing of the gap by vibrations.", "lab_check": {"result": "This kind missed most of the marks that were set before it was compared with measurements. Only its levels passed. The figures are HSE06's, mostly for Si, Ge and GaN, and no gate oxide or silicon nitride was checked.", "levels": "Passed in HSE06 and DD-r²SCAN, and missed in the other two. 55 of 57 were found, and missed by 0.13 eV on average (10% of the gap), and by up to 0.67. DD-r²SCAN's missed by 0.13, HISS's by 0.18 and r²SCAN's by 0.28. Differences within a host missed by 0.14 eV, which is 90% of their mean size, though those over 0.2 eV had the right sign in 93% of pairs. The only three in oxides (Ga₂O₃ and ZnO) were all about 0.4 eV too shallow (34 to 71% of their depth). HSE06's gaps of GaN and AlN are 8% too narrow, and the other hybrids' 5 to 16% too wide. Oxides' gaps may be further off.", "relaxation_energies": "Missed. 20 were too large by 0.17 eV on average (53% of the measured mean), as an offset and not a factor, and the other hybrids' were larger still. In GaN about 0.07 eV of that comes from how the measured ones are defined. Changes within a host were good to 28%, and those over 0.1 eV had the right sign in 96% of pairs. Ten phonon energies were 37% too low, largely as they leave out the ions beyond the cell.", "light": "Missed. All 16 energies were too low, by 0.45 eV on average (17%; DD-r²SCAN's missed by 12% and HISS's by 11%) and by up to 1.3 in ZnO, though changes over 0.2 eV within a host all had the right sign. Ten widths in GaN were within 11% on average, but their order was unreliable.", "cross_sections": "Missed badly. 30 of 44 got a value. The 16 that release under three times their relaxation energy were off by a median factor of 10, and by up to 10⁵. The other 14 were off by a median factor of about 6,000, and by up to 10¹⁰ or more, nearly all too low, as were all 7 at attractive centres.", "barriers": "Missed. The cross-sections' own had a value for only 11, which missed by 0.02 eV on average, or as much as their size. Of the 16 classical barriers on the curves, 8 were under 0.1 eV, and the rest were 0.12 to 2.3 eV. So a high barrier or a small cross-section here doesn't show that the real capture is slow."}, "known_error": "A random sample, of 69 levels of 25 defects, was repeated in HSE06 in a cell about twice as large, at one k-point. In gaps over 2 eV the levels moved by 0.3% of the gap on average, the relaxation energies by 1.5% of their mean and the barriers by 5% of theirs. In narrower gaps those were 1.3%, 7% and 27%, the last mostly in a few cases. Cross-sections typically moved under twofold, but at worst by over 10⁵ (in Ge). By the later, fuller set of those repeats, about one in nine distances between the minima, and one in seven Huang–Rhys factors, moved by 10% or more. Searching 26 crossings in all coordinates changed their barriers by about 20% of their mean, and lowered 5 by over 0.1 eV. In a small cell, VASP's HSE06 repeated 172 sums of the two relaxation energies to 0.3% of their mean in the wider gaps, and to 0.5% in the narrower. In one more it ended in another electronic state, and was 55% higher. A barrier that rests on an extended curve is rough. Searching 61 defects again, with three times the random moves, found a lower state at 7 of their 183 stable charges (4%).", "definitions": "Q is the mass-weighted distance along the straight line from the higher charge's minimum (x = 0) to the lower's (x = 1). A charge's relaxation energy is its energy at the other's structure above its own minimum. Its phonon energy is from the cell's curvature along Q about that minimum, and its Huang–Rhys factor counts the phonons in its relaxation. A barrier on the curves is the least classical energy at which the two states meet, with the carrier at its band's edge. Tunnelling or a crossing off the line can make a real activation energy far lower, and a repulsive centre's field adds to it. Marcus's is (released − λ)²/4λ, for the mean relaxation energy λ, where the two are within twofold. A capture is inverted if it releases more than the final charge's relaxation energy. Light's energies are vertical ones, between the level and that band's edge. They're given where they lie in the gap and both charges keep the carrier on the defect, and don't show that it glows. A width is at half height, for a Gaussian. It takes one vibration along the line for all those in the cell, and so is narrower than they would give wherever soft and stiff ones both take part. A cross-section is for direct capture by many phonons alone, into one final structure, and is the coefficient over √(3kT/m), with the density-of-states mass. It leaves out capture through excited or hydrogen-like states, other vibrations, Auger capture and light, so a real one can be far larger. The carrier is taken to be in its band, though many oxides trap holes by themselves. A host's atom between the sites, with an empty site beside it, has sometimes just swung aside by about 1 Å, with its bonds whole. A small v is a vacancy.", "notes_with_values_in_HSE06_unless_they_name_another_method": ["Some of these results are doubtful; see the notes after them."], "band_gap_eV": {"HSE06": 8.11, "DD-r²SCAN": 10.15, "HISS": 9.45, "r²SCAN": 7.15}, "level_above_valence_band_eV": {"HSE06": 7.79, "DD-r²SCAN": 9.04, "HISS": 8.59, "r²SCAN": 7.04}, "distance_between_the_minima_u½Å": {"HSE06": 3.99, "DD-r²SCAN": 3.95, "HISS": 4.02, "r²SCAN": 3.89}, "longest_move_of_an_atom_Å": {"HSE06": 0.47, "DD-r²SCAN": 0.47, "HISS": 0.48, "r²SCAN": 0.45}, "part_of_each_relaxation_energy_from_ions_beyond_the_cell_eV": 0.39, "states": [{"charge": -1, "net_spin_μB": 1, "structure_in_HSE06": "One Hf lies on a 6-fold site of Al, with 6 O at 2.07 to 2.21 Å and 1 Hf at 2.56 Å. One Hf lies on a 6-fold site of Al, with 6 O at 2.07 to 2.21 Å and 1 Hf at 2.56 Å. Those two atoms are 2.56 Å apart.", "relaxation_energy_eV": {"HSE06": 1.04, "DD-r²SCAN": 1.12, "HISS": 1.12, "r²SCAN": 1.05}, "phonon_energy_meV": {"HSE06": 33, "DD-r²SCAN": 34, "HISS": 34, "r²SCAN": 33}, "Huang_Rhys_factor": {"HSE06": 24.0, "DD-r²SCAN": 25.0, "HISS": 25.0, "r²SCAN": 24.0}}, {"charge": -2, "net_spin_μB": 0, "structure_in_HSE06": "One Hf lies on a 6-fold site of Al, with 6 O at 2.08 to 2.23 Å and 1 Hf at 2.52 Å. One Hf lies on a 6-fold site of Al, with 6 O at 2.11 to 2.23 Å, 1 Hf at 2.52 Å and 1 Al at 2.69 Å. Those two atoms are 2.52 Å apart.", "relaxation_energy_eV": {"HSE06": 1.28, "DD-r²SCAN": 1.32, "HISS": 1.33, "r²SCAN": 1.19}, "phonon_energy_meV": {"HSE06": 34, "DD-r²SCAN": 35, "HISS": 35, "r²SCAN": 33}, "Huang_Rhys_factor": {"HSE06": 30.0, "DD-r²SCAN": 30.0, "HISS": 30.0, "r²SCAN": 28.0}}], "electron_capture": {"reaction": "Hf_Al–Hf_Al(-1) + e⁻ → Hf_Al–Hf_Al(-2)", "centre": "repulsive", "energy_released_eV": {"HSE06": 0.33, "DD-r²SCAN": 1.11, "HISS": 0.85, "r²SCAN": 0.11}, "barrier_on_the_curves_eV": {"DD-r²SCAN": 0.02, "HISS": 0.08}, "Marcus's_barrier_eV": {"HSE06": 0.15, "DD-r²SCAN": 0.0, "HISS": 0.03, "r²SCAN": 0.23}, "absorbed_light_that_frees_the_carrier_eV": {"HSE06": 1.37, "DD-r²SCAN": 2.23, "HISS": 1.97, "r²SCAN": 1.16}, "direct_multiphonon_cross_section_at_300_K_cm²": {"HSE06": 1.1e-20, "DD-r²SCAN": 9.7e-17, "HISS": 1.5e-17, "r²SCAN": 6.8e-22}, "its_range_among_the_hybrids_in_decades": 3.9, "in_HSE06": {"coupling_eV_per_u½Å": 0.023, "coupling_taken_at": "Hf_Al–Hf_Al(-2)", "Sommerfeld_factor_at_300_K": 0.011, "coefficient_at_300_K_cm³_per_s": 2e-13, "cross_section_cm²": {"150 K": 8.6e-24, "450 K": 2.2e-19}, "its_activation_energy_near_300_K_eV": 0.22}}, "hole_capture": {"reaction": "Hf_Al–Hf_Al(-2) + h⁺ → Hf_Al–Hf_Al(-1)", "centre": "attractive", "energy_released_eV": {"HSE06": 7.79, "DD-r²SCAN": 9.04, "HISS": 8.59, "r²SCAN": 7.04}, "barrier_on_the_curves_eV": {"HSE06": "over 2.5", "DD-r²SCAN": "over 2.5", "HISS": "over 2.5", "r²SCAN": "over 2.5"}, "Marcus's_barrier_eV": {"HSE06": "over 2.5", "DD-r²SCAN": "over 2.5", "HISS": "over 2.5", "r²SCAN": "over 2.5"}, "emitted_light_eV": {"HSE06": 6.74, "DD-r²SCAN": 7.92, "HISS": 7.47, "r²SCAN": 5.99}, "its_width_at_0_K_eV": {"HSE06": 0.53, "DD-r²SCAN": 0.53, "HISS": 0.53, "r²SCAN": 0.53}, "doubts_on_the_cross_section": "In HSE06 the capture releases over three times its relaxation energy, where one vibration gives far too little, and other routes usually take over. An attractive centre often captures much faster through its hydrogen-like states.", "direct_multiphonon_cross_section_at_300_K_cm²": {"HSE06": "under 1e-24", "DD-r²SCAN": "under 1e-24", "HISS": "under 1e-24", "r²SCAN": "under 1e-24"}, "in_HSE06": {"coupling_eV_per_u½Å": 0.0033, "coupling_taken_at": "Hf_Al–Hf_Al(-1)", "Sommerfeld_factor_at_300_K": 31.0}}, "agreement_between_methods": {"the_level_lies": {"in the gap's upper half": "HSE06, DD-r²SCAN, HISS and r²SCAN"}, "the_lower_barrier_on_the_curves_is": {"the electron's": "HSE06, DD-r²SCAN, HISS and r²SCAN"}, "the_electron's_capture_is": {"not inverted": "HSE06, DD-r²SCAN, HISS and r²SCAN"}, "the_hole's_capture_is": {"inverted": "HSE06, DD-r²SCAN, HISS and r²SCAN"}, "range_of_λ_among_the_hybrids_as_percent_of_its_mean": 5}, "atoms_in_HSE06": {"orbital_that_takes_the_carrier": "By Löwdin's projections at x = 0.5 and one k-point, which can make like atoms differ, it has 44% on Hf1 (mostly d) and 40% on Hf2 (mostly d), and 0% on the half of the atoms that is furthest from the defect.", "bonds_and_near_distances_that_change_most_Å_from_-1_to_-2": ["Al2–O12 1.994 → 2.469", "O13–Al2 1.948 → 2.329", "O1–Al1 1.967 → 1.870", "O1–Al3 1.879 → 1.787", "Al3–O11 1.985 → 2.071", "O13–Al4 1.963 → 1.883"], "columns": "atom | place at x = 0, in Å from the defect's middle | move to x = 1, in Å | moments at x = 0 and 1, in μB | Bader charges likewise", "nearest_atoms": ["Hf1 | 0.01 -1.26 0.21 | 0.07 0.04 0.02 | 0.33 0.00 | 1.85 1.37", "Hf2 | -0.01 1.26 -0.21 | 0.11 0.01 0.07 | 0.33 0.00 | 1.85 1.75", "O1 | 1.86 -1.48 1.11 | 0.04 -0.19 0.03 | 0.03 0.00 | -1.67 -1.70", "O2 | -1.86 1.48 -1.11 | 0.06 -0.01 0.02 | 0.03 0.00 | -1.66 -1.67", "O3 | -0.88 0.21 1.40 | -0.05 0.02 -0.02 | 0.04 0.00 | -1.60 -1.61", "O4 | 0.88 -0.21 -1.40 | -0.07 0.01 -0.08 | 0.04 0.00 | -1.60 -1.62", "O5 | -1.56 -1.49 -1.21 | 0.01 0.04 0.02 | 0.03 0.00 | -1.67 -1.67", "O6 | 1.56 1.49 1.21 | 0.01 0.31 0.11 | 0.03 0.00 | -1.67 -1.69", "O7 | 1.07 2.86 -1.16 | 0.00 0.04 -0.01 | 0.01 0.00 | -1.68 -1.68", "O8 | -1.07 -2.86 1.16 | 0.02 0.01 -0.01 | 0.01 0.00 | -1.68 -1.69", "O9 | -0.83 2.73 1.23 | -0.02 0.02 0.01 | 0.00 0.00 | -1.68 -1.68", "O10 | 0.83 -2.73 -1.23 | 0.00 -0.01 0.01 | 0.00 0.00 | -1.68 -1.68", "Al1 | 2.42 -2.77 -0.27 | -0.01 -0.06 0.03 | 0.00 0.00 | 2.59 2.58", "Al2 | 2.41 0.05 1.95 | -0.27 0.04 -0.38 | 0.02 0.00 | 2.59 2.46", "O11 | 1.65 -4.00 1.07 | 0.01 -0.08 0.00 | 0.00 0.00 | -1.73 -1.73", "Al3 | 2.41 -2.74 2.40 | 0.04 -0.02 0.05 | 0.00 0.00 | 2.59 2.59", "O12 | 3.12 -1.26 3.28 | 0.02 -0.07 0.05 | 0.00 0.00 | -1.72 -1.71", "O13 | 3.14 1.26 3.29 | -0.01 0.01 0.02 | 0.00 0.00 | -1.73 -1.72", "Al4 | 2.38 0.00 4.58 | 0.02 -0.01 -0.12 | 0.00 0.00 | 2.59 2.59"]}, "curves_in_HSE06": {"columns": "x | Q in u½Å | the cell's energy in eV above its own minimum, of Hf_Al–Hf_Al(-1) | of Hf_Al–Hf_Al(-2). Brackets mark a point that the curve leaves out, as one charge's electrons are changing their state there or before it, and a dash one that wasn't obtained.", "points": ["-0.86 | -3.43 | 2.637 | –", "-0.67 | -2.65 | 1.428 | (2.698)", "-0.46 | -1.85 | 0.618 | 1.832", "-0.33 | -1.33 | 0.297 | 1.457", "0.00 | 0.00 | 0.000 | 0.883", "0.25 | 1.00 | 0.096 | 0.608", "0.50 | 1.99 | 0.253 | 0.349", "0.75 | 2.99 | 0.404 | 0.111", "1.00 | 3.99 | 0.649 | 0.000", "1.30 | 5.18 | 1.271 | 0.236", "1.46 | 5.84 | 1.861 | 0.625", "1.67 | 6.65 | 2.901 | 1.423", "1.87 | 7.46 | 4.343 | 2.619"]}, "host_crystal": {"primitive_cell_Å": ["-4.7596 0.0000 0.0000", "2.3798 -4.1219 0.0000", "-2.3798 1.3740 4.3321"], "supercell_matrix": [[-2, -3, -1], [0, 2, -1], [3, 0, -1]], "nearest_image_Å": 12.7, "means_over_directions_in_r²SCAN": {"optical_permittivity": 3.1, "static_permittivity": 10.1, "mean_longitudinal_optical_phonon_meV": 108}, "masses_of_one_band_and_valley_in_HSE06": {"electron": {"density_of_states": 0.38, "harmonic_mean": 0.38}, "hole": {"density_of_states": 2.1, "harmonic_mean": 0.9}}}, "notes_on_the_results": {"notes_with_values_in_HSE06_unless_they_name_another_method": ["This Hf_Al–Hf_Al(-2) lies 0.05 eV above the lowest that was found at that charge. The level between the two charges' lowest states is at 7.74 eV from the valence band's edge.", "When the lowest Hf_Al–Hf_Al(-2) was given a hole, it relaxed to a state 0.40 eV above the lowest Hf_Al–Hf_Al(-1).", "In r²SCAN the carrier changes its orbital on the defect between the minima. The curves keep to one orbital, so barriers beyond that change are less sure."]}, "run_times": ["HSE06 relaxation and search for lower electronic states in our DFT code, 4 runs (190 atoms): 29 to 37 s each on one H100.", "HSE06 in our DFT code: both charges' relaxations, the points of both curves, and the searches for lower electronic states (190 atoms): 195 s on one H100.", "HSE06 relaxation of the perfect supercell, and band edges in the primitive cell, in our DFT code (190 atoms): 22 s on one H200.", "HSE06 electron–phonon couplings with the band edges in our DFT code (190 atoms): 132 s on one H100.", "DD-r²SCAN in our DFT code: both charges' relaxations, the points of both curves, and the searches for lower electronic states (190 atoms): 284 s on one H100.", "DD-r²SCAN relaxation of the perfect supercell, and band edges in the primitive cell, in our DFT code (190 atoms): 14 s on one H200.", "HISS in our DFT code: both charges' relaxations, the points of both curves, and the searches for lower electronic states (190 atoms): 259 s on one H100.", "HISS relaxation of the perfect supercell, and band edges in the primitive cell, in our DFT code (190 atoms): 28 s on one H200.", "r²SCAN in our DFT code: both charges' relaxations, the points of both curves, and the searches for lower electronic states (190 atoms): 970 s on 32 vCPUs (Intel Xeon 6975P-C).", "r²SCAN relaxation of the perfect supercell, and band edges in the primitive cell, in our DFT code (190 atoms): 12 s on 32 vCPUs (AMD EPYC)."]}